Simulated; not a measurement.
{"formula": "Ra3TiO5", "space_group": "I4/mcm", "property": "relaxed structure and formation energy", "method": {"name": "r²SCAN", "program": "dft", "known_error": "On oxides and halides in our tests, it missed measured formation enthalpies by 0.07 eV per atom and volumes by 1% on average."}, "notes": ["A learned potential took the relaxation's first steps, and DFT finished it. No distortion of lower symmetry was looked for, except any that an order of spins or orbitals brings, so the crystal may be unstable against one.", "The values with spin–orbit coupling rest on a further run, with no atom moved. All the others leave it out.", "The hull is built from a list of measured and predicted phases of these elements, in the same method. Most of those were relaxed by a learned potential and then loosely by DFT, which in a few left the potential's cell as it was.", "In our tests the cohesive energies of 22 transition metals missed by 0.4 eV per atom on average, and a compound carries its elements' errors in proportion.", "A label such as Ra1 counts that element's sites, in the structure's order.", "The formation energy is relative to bcc Ra, ω-Ti (lower in r²SCAN than its usual form) and O₂ molecules.", "Our list of phases has no other structure of this formula, so none was compared.", "Nearly all the compounds of Ra from which the hull is built are copies of like elements' compounds, so a missing competing phase is likelier than usual.", "Radium has no stable isotope, so this crystal is radioactive.", "In a wide-gap oxide of Ti, V, Nb, Ta, Mo or W, the gap in r²SCAN is typically 0 to 15% below the measured edge of absorption, by our tests."], "values": {"formation_energy_eV_per_atom": -3.054, "energy_above_hull_meV_per_atom": 0, "cohesive_energy_eV_per_atom": 5.64, "band_gap_eV": 3.23, "gap_is_direct": false, "least_direct_gap_eV": 3.25, "density_g_per_cm3": 7.78, "volume_Å3_per_atom": 19.11, "magnetic_order": "none", "formation_energy_with_spin_orbit_eV_per_atom": -3.054, "band_gap_with_spin_orbit_eV": 3.14, "least_direct_gap_with_spin_orbit_eV": 3.18, "dimensions_of_bonding": 3, "is_polar": false, "nearest_neighbours_Å": {"Ti–O": 1.82, "Ra–O": 2.74}, "neighbours": {"Ra1": "10 O (2 at 3.02 and 8 at 3.13 Å)", "Ra2": "8 O (2 at 2.74, 2 at 2.77 and 4 at 3.09 Å)", "Ti": "4 O at 1.82 Å [TiO₄ tetrahedron]", "O1": "6 Ra (4 at 2.77 and 2 at 3.02 Å)", "O2": "1 Ti at 1.82 Å and 5 Ra (1 at 2.74, 2 at 3.09 and 2 at 3.13 Å)"}, "shortest_distances_of_other_pairs_Å": {"Ra–Ti": 3.59, "Ra–Ra": 3.87}, "lowest_mixture_of_other_formulas": [{"formula": "Ra2TiO4", "space_group": "P2_1/c", "share_of_atoms": 0.778, "formation_energy_eV_per_atom": -3.189, "structure_is_by_analogy": true}, {"formula": "RaO", "space_group": "Fm-3m", "share_of_atoms": 0.222, "formation_energy_eV_per_atom": -2.527, "structure_is_by_analogy": true}], "energy_above_that_mixture_meV_per_atom": -12}, "structure": {"cell": {"a": 7.548, "c": 12.074}, "sites": [["Ra", "4a", 0, 0, 0.25], ["Ra", "8h", 0.1813, 0.6813, 0], ["Ti", "4b", 0, 0.5, 0.25], ["O", "4c", 0, 0, 0], ["O", "16l", 0.1357, 0.6357, 0.3409]], "relaxed_in": "r²SCAN", "before_relaxation": {"source": "a guess, made by putting other elements into another crystal's structure, with its cell estimated from like compounds, by learned potentials and a fit to DFT's volumes", "space_group": "I4/mcm", "cell": {"a": 7.73, "c": 11.755}, "sites": [["Ra", "4a", 0, 0, 0.25], ["Ra", "8h", 0.1838, 0.6838, 0], ["Ti", "4b", 0, 0.5, 0.25], ["O", "4c", 0, 0, 0], ["O", "16l", 0.1327, 0.6327, 0.3428]]}}, "notes_on_the_results": {"notes": ["Through its 10 O, Ra1 shares faces with 8 Ra, edges with 4 Ra and 4 Ti, and corners with 10 Ra. Through its 8 O, Ra2 shares faces with 9 Ra, edges with 2 Ti, and corners with 6 Ra and 2 Ti. Through its 4 O, Ti shares edges with 8 Ra, and corners with 4 Ra.", "The relaxed crystal is itself among the listed phases, one built by analogy with a form of Ba₃TiO₅.", "No moments survive from a start with parallel spins.", "The band gap is indirect, from Γ to the zone-boundary point k = (0, 0, 1). The least direct gap lies at the zone-boundary point k = (0, 0, 1). Here k is in the reciprocal axes of the conventional cell."]}, "run_times": {"relaxation_and_ground_state": ["The learned potential PET-MAD, first guess at the structure, which DFT may not use (18 atoms): 8 s on 4 vCPUs (AMD EPYC).", "r²SCAN single point, 3 runs (18 atoms): from 16 s (16 k-points) to 58 s (3×3×3 k-mesh, spin-polarised) on 4 vCPUs (Intel Xeon), summing to 1.8 min.", "r²SCAN relaxation (18 atoms, 3×3×3 k-mesh, 6 steps): 89 s on 4 vCPUs (Intel Xeon).", "r²SCAN single point with band energies, 2 runs (18 atoms, 3×3×3 k-mesh): 20 s (bands at 6 k-points) and 45 s (bands at 29 k-points) on 4 vCPUs (Intel Xeon).", "r²SCAN+SOC single point with band energies (18 atoms, 16 k-points, bands at 6 k-points): 53 s on 16 vCPUs (Intel Xeon).", "Together these used 32 vCPU-minutes."]}}